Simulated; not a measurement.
{"formula": "GeAs2O4", "space_group": "P2_1/c", "property": "point defect", "of": {"defect": "Se on As's site", "site": ["As", "4e", 0.3775, 0.1403, -0.0005]}, "method": {"name": "r²SCAN supercell at one k-point, searched from several starting structures in PBEsol, relaxed in VASP, given its energies by single points in our DFT code, corrected for its size, and set against HSE06's band edges", "program": "VASP 6.6.1 for the supercells' structures, with our DFT code for their energies, our DFT code for the band edges and the permittivity, and pydefect 0.10.1 for the correction", "known_error": "Twenty donors' levels were 0.15 eV from measured ones on average, but the seven deeper than 0.1 eV were 0.4 off and the worst 1.4; formation energies were 0.5 eV off for Schottky and Frenkel pairs, nearly all in halides, and a like calculation of neutral oxygen vacancies was 0.8 eV off. All those tests but the oxygen vacancies' had VASP's energies for the supercells, and not our DFT code's. The cells weren't relaxed again in our DFT code, which would usually change the energies only slightly. A capture's relaxation and emission peak are more sensitive to that."}, "notes": ["The remaining notes are on the crystal's structure and ground state.", "The gap in r²SCAN is typically 20 to 30% too narrow, by our tests."], "caution": "Some of these results are doubtful; see the notes after them.", "structure": {"cell": {"a": 6.948, "b": 11.802, "c": 5.835, "beta": 110.27}, "sites": [["Ge", "4e", 0.0034, 0.1766, 0.4376], ["As", "4e", 0.2713, 0.5867, 0.7144], ["As", "4e", 0.3775, 0.1403, -0.0005], ["O", "4e", 0.1661, 0.703, 0.5212], ["O", "4e", 0.1737, 0.2269, 0.8097], ["O", "4e", 0.2173, 0.0172, 0.972], ["O", "4e", 0.4613, 0.1056, 0.7471]], "relaxed_in": "r²SCAN", "starting_structure": "a guess, made by putting other elements into another crystal's structure, and relaxing or resizing it with learned potentials"}, "values": {"host_band_gap_eV": 3.98, "stable_charges": null, "transition_levels": [{"charges": "+1/-1", "above_valence_band_eV": null, "below_conduction_band_eV": null}, {"charges": "-1/-3", "above_valence_band_eV": null, "below_conduction_band_eV": null}], "formation_energy_with_fermi_level_at_valence_band_top_eV": {"+1": 1.25, "0": 3.29, "-1": 4.56, "-2": null, "-3": 8.24}, "formation_energy_with_fermi_level_in_mid_gap_eV": 2.27, "growth_for_these_energies": {"favours_the_defect": "most", "chemical_potentials_from_elements_at_0_K_eV": {"Se": -0.24, "As": 0.0}, "in_equilibrium_with": ["the phases into which the crystal would decompose, in its place", "elemental As", "solid As₄Se₄ from the Materials Project"]}, "capture_of_a_carrier": {"charge_before": 0, "captures": "hole", "zero_phonon_line_eV": 2.04, "relaxation_energy_eV": null, "mean_phonon_energy_meV": null, "huang_rhys_factor": null, "classical_barrier_to_nonradiative_capture_eV": null, "emission_peak_if_radiative_eV": null, "emission_width_at_300_K_eV": null}}, "ground_state": {"method": "r²SCAN", "program": "our DFT code", "energy_above_hull_meV_per_atom": 147, "magnetic_order": "none"}, "notes_on_the_results": {"notes": ["Charges from +1 to −3 were calculated, in a supercell of 84 atoms whose images lie 10.5 Å apart. There, at one mean-value k-point, away from Γ, VASP relaxed 18 defect structures with PBEsol, and then, with r²SCAN, the best at each charge that the defect held. A relaxation stops, often at its first step in the second functional, once it is predicted to gain under 4 meV more in the first or 8 meV in the second, and that gain is counted. One that runs out of steps may have up to 50 meV left. The size correction (after Kumagai and Oba) uses a static permittivity of 7.8 to 16.6 by axis. Of two sites it is on the one that is lowest at a charge of +1, by 0.00 eV in PBEsol. Its other charges were started only there, and on another site its levels may differ.", "Aligned by the mean electrostatic potential, HSE06's valence-band top lies 0.36 eV below r²SCAN's, and its conduction-band bottom 0.37 eV above r²SCAN's, whose gap is 3.25 eV with the supercell's settings. Unless it is said below, a deep level stays put while those edges move, so its depth changes by that edge's shift.", "The formation energies and levels are from single points in our DFT code with r²SCAN, at the same k-point, on the structures that VASP relaxed: the perfect cell's and the defect's at charges of +1, 0, −1, −2 and −3. The elements' energies are our DFT code's too, as the chemical potentials are. The structures, the spins, the orbitals that decide which states count and the relaxation that follows a capture are VASP's. So are r²SCAN's own gap and band edges above, and the energy by which the perfect crystal traps a carrier, which therefore compares only roughly with the energies here.", "At a charge of +1, it has 3 O at 1.70 to 1.75 Å, where As had 3 O at 1.80 Å. At a charge of −1, it has 3 O at 1.83 to 2.16 Å, where As had 3 O at 1.80 Å, and lies 0.7 Å off the site, and 2 O atoms have moved 0.7 to 0.9 Å off their sites. At a charge of −3, it has 2 O at 2.03 to 2.11 Å and 1 As at 2.45 Å, where As had 3 O at 1.80 Å (of which 1 O is now 2.89 Å away), and lies 1.2 Å off the site, and one O atom has moved 1.0 Å away from the defect's site.", "These energies put the crystal 147 meV per atom above its competing phases of other formulas, so it is taken as level with them, which narrows the chemical potentials' range or fixes them.", "At a charge of 0 the defect can capture a hole from the valence-band top, which frees 2.04 eV. The energy that the atoms then give to phonons is uncertain, since before they move the captured carrier may lie partly in a band, so it isn't given, and nor is what follows from it. Any error in HSE06's gap passes into these energies. This capture is at the level (+1/0), 2.04 eV above the valence-band top and 1.94 eV below the conduction-band bottom. That isn't among the levels above, since the state at a charge of 0 misses being stable by 0.38 eV where it comes nearest. In that state, with one unpaired electron and 68% of the atoms' spin on one Se and one O, it has 3 O at 1.74 to 1.99 Å, where As had 3 O at 1.80 Å, and lies 0.4 Å off the site, and one O atom has moved 0.7 Å off its site. The hole is taken from its band's edge, though by this method it first traps itself in this crystal, by 0.59 eV, which would lower the zero-phonon line by as much.", "O₂ is taken as no richer than at 1000 K and 1 bar, and all else is at 0 K. With the Fermi level near enough to the conduction-band bottom its energy is below zero, so it would form until it had pushed the Fermi level back. No growth is in equilibrium with so unstable a crystal. Its own atoms' chemical potentials are on average 0.15 eV higher than those that are used, and one element's may be many times that, which would shift the formation energies, but not the levels.", "Only the nearest neighbours are listed, so longer bonds may be left out. HSE06 often makes so wide a gap too narrow, by a few tenths of an eV or, in the widest, by over 2 eV, so levels may lie further from one edge or both than is given, and one just inside the true gap may be missed. The edges' error also passes into the formation energies of charged states, and of those with a shallow or localised carrier.", "At some charges this defect may be lower with a carrier that traps itself beside it, since such a trap wasn't sought at every charge. So the values that this is likeliest to change aren't given, and the others are for the structures that were found."]}, "run_times": {"this_property": ["Our DFT code, r²SCAN single point (28 atoms, 24 k-points): 35 s on 4 vCPUs (Intel Xeon).", "Our DFT code, HSE06 single point with band energies (28 atoms, 12 k-points, bands at 4 k-points): 1.8 min on 16 vCPUs (AMD EPYC).", "Our DFT code, r²SCAN single point with band energies (28 atoms, 48 k-points, bands at 4 k-points): 14 s on 16 vCPUs (Intel Xeon).", "Our DFT code, r²SCAN DFPT Γ-point phonons, permittivity and Born charges with their ground state (28 atoms, 24 k-points, further k-points of its own for the field's response): 50 s on 16 vCPUs (AMD EPYC).", "pydefect, finite-size charge corrections, 22 runs: 2 to 4 s each on 4 vCPUs, summing to 63 s.", "Our DFT code, r²SCAN single point, 6 runs (84 atoms, 1 k-point): from 29 s (charged cell) to 85 s (spin-polarised, charged cell) on 4 vCPUs (Intel Xeon), summing to 5.2 min.", "Its runs, timed or not, include those on the perfect crystal, and any on an element, but not those behind its hull of competing phases."]}}